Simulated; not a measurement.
{"formula": "CaF2", "space_group": "Fm-3m", "property": "lattice thermal conductivity", "of": {"temperature_K": 600}, "method": {"name": "the phonons' Boltzmann equation with three-phonon, four-phonon and isotope scattering, and wave-like tunnelling between branches, on forces from r²SCAN", "program": "The DFT code, phono3py 4.13 and FourPhonon 1.3, with our own scripts for the force constants", "known_error": "In our test of r²SCAN near 300 K on 7 crystals with such strongly damped phonons, it was typically a factor of 1.4 from the measured value, and mostly too low."}, "notes": ["The conductivity is a mean over directions, for the perfect lattice as it is at 0 K, whether or not that survives to this temperature.", "The force constants were fitted to the forces in 70 randomly displaced supercells, with Born charges found by perturbation theory with r²SCAN.", "The strongest bonds set the cubic forces' share, which says little of a loosely held atom.", "The carriers' medians are weighted by the heat that each mode carries, and that of the free path needn't be the product of the other two. These medians follow whichever modes still carry the heat, so more scattering can raise them.", "Branches are counted from the lowest at each wavevector.", "The phonons' mesh has 4,913 wavevectors, and a listed mode's share of the heat is that of all its equivalent wavevectors together. The modes nearest Γ also stand for the longer waves that the mesh misses, so their shares, and those of the lowest frequencies, depend on the mesh. The four-phonon rates are sampled at random, so the lifetime and share of a mode that is scattered mostly that way can be far off.", "Tunnelling between branches is in the conductivity, and is left out of the shares of the heat and of the medians.", "Wavevectors q are in the reciprocal axes of the conventional cell.", "The remaining notes are on the crystal's structure and ground state.", "The gap of a halide in r²SCAN is typically 25 to 35% too narrow, by our tests."], "caution": "Some of these results are doubtful; see the notes after them.", "structure": {"cell": {"a": 5.439}, "sites": [["Ca", "4a", 0, 0, 0], ["F", "8c", 0.25, 0.25, 0.25]], "relaxed_in": "r²SCAN", "starting_structure": "a calculated one from the Open Quantum Materials Database"}, "values": {"conductivity_W_per_m_K": 5.1, "isotopically_pure_conductivity_W_per_m_K": 5.2, "conductivity_in_100_nm_grains_W_per_m_K": 4.5, "frequency_below_which_heat_is_carried_in_100_nm_grains_cm-1": {"50%": 151, "90%": 282}, "percent_of_heat_by_the_lowest_three_branches_in_100_nm_grains": 75, "lattice_thermal_diffusivity_mm2_per_s": 1.7, "isochoric_heat_capacity_MJ_per_m3_K": 2.98, "heat_carriers": {"median_free_path_nm": 4.0, "median_speed_km_per_s": 3.6, "median_lifetime_ps": 0.98, "percent_of_heat_capacity_that_carries_half_the_heat": 4.1}, "frequency_below_which_heat_is_carried_cm-1": {"50%": 134, "90%": 275}, "percent_of_heat_by_frequency_cm-1": {"0 to 50": 17, "50 to 100": 20, "100 to 150": 18, "150 to 200": 16, "200 to 250": 12, "250 to 300": 12, "over 300": 5}, "percent_of_heat_by_branch": {"1": 18, "2": 30, "3": 30, "4": 4, "5": 6, "6": 6, "7 to 9": 6}, "modes_that_carry_the_most_heat": [{"branch": 3, "at": "q = (2/17, 0, 0)", "equivalent_wavevectors": 6, "frequency_cm-1": 52, "speed_km_per_s": 7.2, "lifetime_ps": 13, "percent_of_heat": 3.2}, {"branch": 2, "at": "q = (1/17, 1/17, 1/17)", "equivalent_wavevectors": 8, "frequency_cm-1": 25, "speed_km_per_s": 4.0, "lifetime_ps": 29, "percent_of_heat": 3.1}, {"branch": 1, "at": "q = (1/17, 1/17, 1/17)", "equivalent_wavevectors": 8, "frequency_cm-1": 25, "speed_km_per_s": 4.0, "lifetime_ps": 29, "percent_of_heat": 3.1}, {"branch": 2, "at": "q = (2/17, 2/17, 0)", "equivalent_wavevectors": 12, "frequency_cm-1": 44, "speed_km_per_s": 4.2, "lifetime_ps": 21, "percent_of_heat": 2.9}, {"branch": 3, "at": "q = (1/17, 1/17, 1/17)", "equivalent_wavevectors": 8, "frequency_cm-1": 40, "speed_km_per_s": 6.4, "lifetime_ps": 9.1, "percent_of_heat": 2.5}, {"branch": 3, "at": "q = (3/17, 1/17, 1/17)", "equivalent_wavevectors": 24, "frequency_cm-1": 82, "speed_km_per_s": 6.8, "lifetime_ps": 3.8, "percent_of_heat": 2.5}, {"branch": 2, "at": "q = (3/17, 3/17, 1/17)", "equivalent_wavevectors": 24, "frequency_cm-1": 66, "speed_km_per_s": 4.0, "lifetime_ps": 8.8, "percent_of_heat": 1.8}, {"branch": 2, "at": "q = (3/17, 1/17, 1/17)", "equivalent_wavevectors": 24, "frequency_cm-1": 45, "speed_km_per_s": 4.0, "lifetime_ps": 5.8, "percent_of_heat": 1.3}], "heat_capacity_weighted_anharmonic_linewidth_percent_of_frequency": 6.2, "cubic_forces_at_classical_thermal_displacements_percent_of_harmonic": 26, "four_phonon_percent_of_heat_carrying_phonons_scattering": 20, "tunnelling_percent_of_conductivity": 11}, "measured": ["The measured thermal conductivity of the lattice is 9.7 W/(m K), at room temperature, by a dynamic two-strip method (quoted by Faraji et al., arXiv:2102.06745, 2021).", "Defects scatter too, so a real sample's value tends to lie below a perfect crystal's."], "ground_state": {"method": "r²SCAN", "program": "dft", "energy_above_hull_meV_per_atom": 0, "magnetic_order": "none"}, "notes_on_the_results": {"notes": ["The conductivity would be 29% higher without four-phonon scattering, and 2% lower in the relaxation-time approximation.", "Our own correction for the longest sound waves, which phono3py's mesh samples poorly, gives 6% of the conductivity.", "The grains' walls are taken to scatter every phonon. The conductivity in grains includes 0.56 W/(m K) of tunnelling, which was calculated again with the walls' scattering added to the modes' widths.", "Tunnelling isn't calculated again for the mean values without four-phonon scattering and with one isotope of each element, but is held at 0.56 W/(m K).", "By the fitted force constants, the lowest optical mode at Γ is 262 cm⁻¹, with 51% of its kinetic energy on F and 49% on Ca; and the lowest mode of the waves that double the cell, at X, is 144 cm⁻¹, moving the atoms mostly along the wavevector, with 100% of its kinetic energy on F. A mode can be low because its atoms are heavy, so these shares needn't show which atom is held most loosely.", "At 600 K its phonons are strongly damped. Heat then also shifts their frequencies, which is left out, and can change the value by a third or more.", "A separate calculation of its harmonic spectrum, by frozen waves, found no imaginary mode at its own wavevectors.", "The remaining notes are on the crystal's structure and ground state.", "The crystal's relaxation began in space group Immm with 3 atoms in the primitive cell, and ended within 0.03 Å of the higher symmetry of space group Fm-3m.", "Only estimates put some other structures of this formula higher, so one may still be lower. They rest partly on a stored DFT result in the DFT code's r²SCAN+rVV10, shifted by a fit to the scale of the DFT code's r²SCAN, and partly on a structure that a learned potential relaxed, and DFT didn't."]}, "run_times": {"this_property": ["Drawing of randomly displaced supercells: 1 s on 4 vCPUs (AMD EPYC).", "r²SCAN single point, 74 runs: from 6 s (18 atoms, 2×2×2 k-mesh) to 38 s (30 atoms, 24 k-points) on 4 vCPUs (Intel Xeon), summing to 18 min.", "r²SCAN DFPT permittivity and Born charges with their ground state (3 atoms, 6×6×6 k-mesh, further k-points of its own for the field's response): 8 s on 4 vCPUs (Intel Xeon).", "phono3py and FourPhonon, phonon Boltzmann transport with three-phonon scattering and randomly sampled four-phonon processes, after a fit of force constants to given forces (3 atoms, 4,913 three-phonon q-points): 68 s on 16 vCPUs (Intel Xeon).", "Together these used 89 vCPU-minutes."]}}